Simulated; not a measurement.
{"formula": "MnSO4", "space_group": "Cmcm", "property": "refractive index and optical absorption", "method": {"name": "r²SCAN+U by independent particles, moved to HSE06's gap, without excitons, local fields, phonons or spin–orbit coupling", "program": "dft", "known_error": "We have no test on magnets, and in our tests on 54 other crystals with direct gaps over 1.2 eV, it missed the refractive index measured below the gap by 3% on average."}, "notes": ["In a magnet one shift for all transitions is crude, and those within an ion's own shell, which colour many such crystals, are missing.", "The onsets share the error of HSE06's gap. We have no test on such salts of divalent manganese, and in our tests on ten ionic halides without moments, to which it gave 4 to 6 eV, HSE06 was 1.1 to 2.6 eV narrower than the measured band gap.", "Coordinates of k are in the reciprocal axes of the conventional cell.", "The remaining notes are on the crystal's structure and ground state.", "In our tests on oxides of divalent Mn or Ni, the gap in r²SCAN with a U was mostly too narrow, by up to 1.8 eV.", "r²SCAN+U can choose the wrong magnetic order, or give one to a crystal that really has none."], "caution": "The crystal's structure or ground state is in some doubt; see the notes after the results.", "values": {"refractive_index_at_long_wavelengths": 1.67, "electronic_permittivity": 2.78, "refractive_index_at_589_nm": 1.68, "refractive_index_at_589_nm_by_polarisation": {"along a": 1.67, "along b": 1.68, "along c": 1.69}, "birefringence_at_long_wavelengths": 0.022, "birefringence_at_589_nm": 0.023, "abbe_number": 67, "onset_of_direct_absorption_at_1_per_μm_eV": 6.42, "onset_above_band_gap_eV": 0.44, "onset_of_direct_absorption_at_10_per_μm_eV": 7.02, "direct_absorption_at_589_nm_per_μm": 0, "efficiency_of_an_ideal_solar_cell_0.5_μm_thick_by_direct_absorption_percent": 0.0}, "structure": {"cell": {"a": 5.287, "b": 8.078, "c": 6.827}, "sites": [["Mn", "4a", 0, 0, 0], ["S", "4c", 0, 0.3535, 0.25], ["O", "8f", 0, 0.2543, 0.0711], ["O", "8g", 0.2301, 0.4621, 0.25]], "relaxed_in": "r²SCAN+U (U = 1.7 eV on Mn)", "starting_structure": "a measured one from the Crystallography Open Database"}, "ground_state": {"method": "r²SCAN+U", "program": "dft", "energy_above_hull_meV_per_atom": 0, "magnetic_order": "antiferromagnetic"}, "notes_on_the_results": {"notes": ["Every transition is moved up by 1.12 eV, which makes the least direct gap 6.15 eV, as in HSE06. The band gap in HSE06 is 5.97 eV, and without phonons nothing is absorbed between the two.", "The transition across r²SCAN+U's least direct gap, at the zone-boundary point k = (0, 1, 0.5), is forbidden or nearly so: its Kane energy 2|p|²/m is under 0.01 eV. The first transition at that point whose mean Kane energy is 1 eV or more lies 2.92 eV higher.", "Some polarisation reaches 1 per μm at 6.33 eV, and at 6.53 eV all of them do, a spread of 0.21 eV. By axis, it is first reached at 6.33 eV along a, 6.53 eV along b and 6.39 eV along c.", "Up to 13 eV, the mean ε₂, smoothed, has peaks of 3.2 at 10.7 eV and 4.0 at 11.7 eV.", "The remaining notes are on the crystal's structure and ground state.", "In rougher runs, whose k-points may differ, another magnetic order has nearly the lowest one's energy, and a gap in r²SCAN+U that is about 0.6 eV narrower."]}, "run_times": {"this_property": ["HSE06 single point with band energies (12 atoms, 48 k-points, bands at 4 k-points, spin-polarised): 65 s on 16 vCPUs (AMD EPYC).", "r²SCAN+U single point with independent-particle optics, 2 runs (12 atoms, 288 k-points, spin-polarised): 13 s (1 k-point for the optics, 32 empty bands) and 3.8 min (44 empty bands) on 16 vCPUs (AMD EPYC).", "Together these used 81 vCPU-minutes."]}}